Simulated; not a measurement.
{"series": "Zn on B's site in different crystals", "what_changes": "the host, in order of its band gap", "about": "These values are gathered from the members' own records, and the series may have further members that aren't given here. A pair of members is compared in the methods that have both. The methods disagree on it if two put it in opposite orders, each by more than any stated margin, and it's otherwise too close to tell if one is within that margin. Signs are counted likewise. A percentage is null where the mean size is within the margin. Agreement between methods doesn't show that they're right.", "quantities": [{"quantity": "the donor level, at which it stops being positive, in eV below the conduction-band bottom", "methods_and_checks": ["Each member is one guest atom in a supercell at one k-point, corrected for the cell's size, and usually by a larger cell in r²SCAN, which in narrow gaps has four. With VASP its structures were searched for in PBEsol and relaxed in r²SCAN, with rVV10 where that is named. The hybrids HSE06 and DD-RSH-CAM, in our DFT code, start mainly from those and from each other's, and r²SCAN's levels are set against HSE06's band edges, so the three aren't independent. Spin–orbit coupling is left out. Where an element has several sites, members may be on different ones. A value that isn't settled is left out, and the members' own records have further doubts. On 104 measured levels r²SCAN was 14% of the gap off on average, which passed our mark. It missed on 3d metals on a site and in Ge. On 105 measured levels HSE06 was 13% of the gap off on average, which passed our mark. It missed on 3d metals on a site, on interstitials and in Ge. On 98 measured levels DD-RSH-CAM was 16% of the gap off on average, which passed our mark. It missed on 3d metals on a site, on interstitials, in Ge, on single acceptors, on interstitial hydrogen and on 3d metals. The tests of the method as it's run here weren't blind: the calculation, and our rules for which values count, were refined after results on those cases had been seen, though nothing was fitted to them. In earlier blind tests against measurement, all three passed our mark on hydrogen and missed it on single donors, and r²SCAN passed it on 3d metals and missed it on single acceptors. A level in the gap is never negative, so the tally of signs says nothing here."], "members": [{"member": "BAs (F-43m)", "note": "None was found in r²SCAN. None is counted, though there may be one, in HSE06. It isn't settled in DD-RSH-CAM."}, {"member": "BP (F-43m)", "note": "None is counted, though there may be one, in r²SCAN and HSE06.", "DD-RSH-CAM": 1.67}, {"member": "Al7BN8 (Cm)", "note": "None is counted, though there may be one, in r²SCAN and HSE06.", "DD-RSH-CAM": 5.5}]}, {"quantity": "the acceptor level, at which it turns negative, in eV above the valence-band top", "methods_and_checks": ["Each member is one guest atom in a supercell at one k-point, corrected for the cell's size, and usually by a larger cell in r²SCAN, which in narrow gaps has four. With VASP its structures were searched for in PBEsol and relaxed in r²SCAN, with rVV10 where that is named. The hybrids HSE06 and DD-RSH-CAM, in our DFT code, start mainly from those and from each other's, and r²SCAN's levels are set against HSE06's band edges, so the three aren't independent. Spin–orbit coupling is left out. Where an element has several sites, members may be on different ones. A value that isn't settled is left out, and the members' own records have further doubts. On 104 measured levels r²SCAN was 14% of the gap off on average, which passed our mark. It missed on 3d metals on a site and in Ge. On 105 measured levels HSE06 was 13% of the gap off on average, which passed our mark. It missed on 3d metals on a site, on interstitials and in Ge. On 98 measured levels DD-RSH-CAM was 16% of the gap off on average, which passed our mark. It missed on 3d metals on a site, on interstitials, in Ge, on single acceptors, on interstitial hydrogen and on 3d metals. The tests of the method as it's run here weren't blind: the calculation, and our rules for which values count, were refined after results on those cases had been seen, though nothing was fitted to them. In earlier blind tests against measurement, all three passed our mark on hydrogen and missed it on single donors, and r²SCAN passed it on 3d metals and missed it on single acceptors. A level in the gap is never negative, so the tally of signs says nothing here."], "members": [{"member": "BAs (F-43m)", "note": "A spread carrier makes it less sure in HSE06. It isn't settled in DD-RSH-CAM.", "r²SCAN": 0.26, "HSE06": 0.39}, {"member": "BP (F-43m)", "note": "It isn't settled in r²SCAN.", "HSE06": 0.46, "DD-RSH-CAM": 0.56}, {"member": "Al7BN8 (Cm)", "note": "It rests on a trapped carrier's orbital in r²SCAN.", "r²SCAN": 0.95, "HSE06": 0.55, "DD-RSH-CAM": 1.12}, {"member": "BN (P6_3/mmc)", "note": "It rests on a trapped carrier's orbital in r²SCAN+rVV10.", "r²SCAN+rVV10": 2.54, "HSE06": 1.92, "DD-RSH-CAM": 2.58}], "agreement": {"margin": 0.05, "all methods": {"on_each_member's_sign": {"agree": 4, "disagree": 0}, "on_each_pair's_order": {"agree": 4, "disagree": 0}}, "DD-RSH-CAM against HSE06": {"on_each_member's_sign": {"agree": 3, "disagree": 0}, "on_each_pair's_order": {"agree": 3, "disagree": 0}, "mean_difference": 0.443, "mean_absolute_difference_as_percent_of_the_mean_size": 45.4, "mean_absolute_difference_in_changes_between_members_as_percent_of_their_mean_size": 38.4}, "r²SCAN against HSE06": {"on_each_member's_sign": {"agree": 2, "disagree": 0}, "on_each_pair's_order": {"agree": 1, "disagree": 0}, "mean_difference": 0.135, "mean_absolute_difference_as_percent_of_the_mean_size": 56.4, "mean_absolute_difference_in_changes_between_members_as_percent_of_their_mean_size": 331.2}}}, {"quantity": "formation energy from the elements at 0 K, with the Fermi level in mid-gap, in eV", "methods_and_checks": ["The guest comes from its element at 0 K, and any atom that it replaces returns to its own, so no compound limits their chemical potentials. The Fermi level is in the middle of HSE06's gap, and each method has its own lowest charge there. The elements have r²SCAN's structures and magnetic orders in each method, but for weak moments and moves worth under 0.05 eV, and any change that r²SCAN found in a larger supercell is added in each. Unless it's noted otherwise, the r²SCAN and rev-vdW-DF2 values are VASP's, shifted by our DFT code's difference from it on single points in r²SCAN. The HSE06 value comes from the same code and supercells as its levels, with no dispersion forces. The rev-vdW-DF2 value comes from single points in VASP on r²SCAN's structures and spins, at each charge within 0.5 eV of the lowest in r²SCAN. HSE06's and rev-vdW-DF2's formation energies haven't been checked against measurements."], "members": [{"member": "BAs (F-43m)", "r²SCAN": 1.39, "HSE06": 1.51, "rev-vdW-DF2": 1.49}, {"member": "BP (F-43m)", "r²SCAN": 2.81, "HSE06": 2.94, "rev-vdW-DF2": 2.78}, {"member": "Al7BN8 (Cm)", "r²SCAN": 0.11, "HSE06": 0.08, "rev-vdW-DF2": 0.45}, {"member": "BN (P6_3/mmc)", "r²SCAN+rVV10": 6.19, "rev-vdW-DF2": 6.13}, {"member": "BN (F-43m)", "r²SCAN": 5.83, "HSE06": 5.86, "rev-vdW-DF2": 5.91}], "agreement": {"margin": 0.1, "all methods": {"on_each_member's_sign": {"agree": 4, "disagree": 0, "too_close_to_tell": 1}, "on_each_pair's_order": {"agree": 6, "disagree": 0}}, "r²SCAN against rev-vdW-DF2": {"on_each_member's_sign": {"agree": 4, "disagree": 0}, "on_each_pair's_order": {"agree": 6, "disagree": 0}, "mean_difference": -0.122, "mean_absolute_difference_as_percent_of_the_mean_size": 5.2, "mean_absolute_difference_in_changes_between_members_as_percent_of_their_mean_size": 6.4}, "HSE06 against rev-vdW-DF2": {"on_each_member's_sign": {"agree": 3, "disagree": 0, "too_close_to_tell": 1}, "on_each_pair's_order": {"agree": 6, "disagree": 0}, "mean_difference": -0.06, "mean_absolute_difference_as_percent_of_the_mean_size": 5.6, "mean_absolute_difference_in_changes_between_members_as_percent_of_their_mean_size": 9.4}}}]}